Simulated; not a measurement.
{"formula": "CsHgIn2Br8", "space_group": "R-3", "property": "Bader charges", "method": {"name": "r²SCAN+rVV10, with Bader's analysis of the density", "program": "our DFT code", "known_error": "In our tests on over 100 crystals, our DFT code's and VASP's mean charges of an element differed by 0.01 e in the median, and by about 0.3 e at most, in perchlorates, where our DFT code's match a calculation with all the electrons."}, "notes": ["Sites are numbered by element in the order of the structure's list, and are given only where an element's atoms differ by 0.05 e or more.", "A Bader charge is not an oxidation state: in a salt it's usually smaller, and in an alloy it also counts how the atoms share the space.", "Our own script averages the atoms' charges, and gives any maximum of the density on a bond between two like atoms of a non-metal or metalloid to those atoms.", "The values leave out spin–orbit coupling.", "The remaining notes are on the crystal's structure and ground state.", "r²SCAN+rVV10 can choose the wrong magnetic order, or give one to a crystal that really has none."], "caution": "The crystal's structure or ground state is in some doubt; see the notes after the results.", "values": {"mean_charges_e": {"Cs": 0.87, "Hg": 0.47, "In": 1.44, "Br": -0.53}, "charges_of_unlike_sites_e": {"Br1": -0.58, "Br2": -0.51}, "mean_basin_volumes_Å3": {"Cs": 40.5, "Hg": 28.7, "In": 19.3, "Br": 39.4}}, "structure": {"cell": {"a": 7.064, "c": 29.389}, "sites": [["Cs", "3a", 0, 0, 0], ["Hg", "3b", 0, 0, 0.5], ["In", "6c", 0, 0, 0.2524], ["Br", "6c", 0, 0, 0.3381], ["Br", "18f", 0.0147, 0.3092, 0.8923]], "relaxed_in": "r²SCAN+rVV10", "starting_structure": "a calculated one from the Alexandria database"}, "ground_state": {"method": "r²SCAN+rVV10", "program": "our DFT code", "energy_above_hull_meV_per_atom": 111, "magnetic_order": "antiferromagnetic"}, "notes_on_the_results": {"notes": ["The remaining notes are on the crystal's structure and ground state.", "In r²SCAN+rVV10, a gap as narrow as this crystal's is often half the real one, or less."]}, "run_times": {"this_property": ["Our DFT code, r²SCAN+rVV10 single point with Bader charges (24 atoms, 128 k-points, spin-polarised): 2.7 min on 16 vCPUs (Intel Xeon)."]}}